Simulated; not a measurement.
{"formula": "NaZn2GaSe4", "space_group": "I-42m", "property": "relaxed structure and formation energy", "method": {"name": "r²SCAN+rVV10", "program": "dft"}, "notes": ["A learned potential took the relaxation's first steps, and DFT finished it. No distortion of lower symmetry was looked for, except any that an order of spins or orbitals brings, so the crystal may be unstable against one.", "The hull is built from a list of measured and predicted phases of these elements, in the same method. Most of those were relaxed by a learned potential and then loosely by DFT, which in a few left the potential's cell as it was.", "The formation energy is relative to bcc Na, hcp Zn, α-Ga and trigonal Se.", "Our list of phases has no other structure of this formula, so none was compared.", "The gap in r²SCAN+rVV10 is typically 20 to 30% too narrow, by our tests."], "values": {"formation_energy_eV_per_atom": -0.863, "energy_above_hull_meV_per_atom": 54, "cohesive_energy_eV_per_atom": 3.16, "band_gap_eV": 1.87, "gap_is_direct": true, "least_direct_gap_eV": 1.87, "density_g_per_cm3": 4.61, "volume_Å3_per_atom": 24.29, "magnetic_order": "none", "dimensions_of_bonding": 3, "is_polar": false, "nearest_neighbours_Å": {"Ga–Se": 2.4, "Zn–Se": 2.48, "Na–Se": 2.72}, "neighbours": {"Na": "4 Se at 2.72 Å [NaSe₄ tetrahedron, angles 106 to 116°]", "Zn": "4 Se at 2.48 Å [ZnSe₄ tetrahedron, angles 105 to 118°]", "Ga": "4 Se at 2.40 Å [GaSe₄ tetrahedron]", "Se": "1 Ga at 2.40 Å, 2 Zn at 2.48 Å and 1 Na at 2.72 Å"}, "lowest_mixture_of_other_formulas": [{"formula": "ZnSe", "space_group": "F-43m", "share_of_atoms": 0.5, "formation_energy_eV_per_atom": -0.828, "structure_is_from": "the Materials Project"}, {"formula": "NaGaSe2", "space_group": "Cc", "share_of_atoms": 0.5, "formation_energy_eV_per_atom": -1.006, "structure_is_by_analogy": true}], "energy_above_that_mixture_meV_per_atom": 54}, "structure": {"cell": {"a": 5.969, "c": 10.908}, "sites": [["Na", "2a", 0, 0, 0], ["Zn", "4d", 0, 0.5, 0.25], ["Ga", "2b", 0, 0, 0.5], ["Se", "8i", 0.2269, 0.2269, 0.3673]], "relaxed_in": "r²SCAN+rVV10", "before_relaxation": {"source": "a calculated one, made by putting other elements into a structure from the Materials Project or the Crystallography Open Database and relaxing it with the learned potential PET-OMat", "space_group": "I-42m", "cell": {"a": 6.045, "c": 11.215}, "sites": [["Na", "2a", 0, 0, 0], ["Zn", "4d", 0, 0.5, 0.25], ["Ga", "2b", 0, 0, 0.5], ["Se", "8i", 0.2267, 0.2267, 0.3674]]}}, "notes_on_the_results": {"notes": ["Through its 4 Se, Na shares corners with 8 Zn and 4 Ga. Through its 4 Se, Zn shares corners with 4 Na, 4 Zn (Zn–Se–Zn 117°) and 4 Ga. Through its 4 Se, Ga shares corners with 4 Na and 8 Zn.", "No moments survive from a start with parallel spins.", "The band gap is direct, at Γ."], "on_the_method": {"known_error": "On compounds with a large volume per atom in our tests, it missed measured formation enthalpies by 0.06 eV per atom and volumes by 1.7% on average. Its competing phases and elements may have used any of our builds. Put on one zero, their energies agreed within 0.13 meV per atom in nine of ten, but about one magnetic run in fifty ended in another state."}}, "run_times": {"relaxation_and_ground_state": ["The learned potential PET-MAD, first guess at the structure, which DFT may not use (8 atoms): 10 s on 4 vCPUs (Intel Xeon).", "r²SCAN+rVV10 single point, 2 runs (8 atoms): 10 s (75 k-points, spin-polarised) and 14 s (200 k-points) on 4 vCPUs (Intel Xeon).", "r²SCAN+rVV10 relaxation (8 atoms, 75 k-points, 5 steps): 14 s on 4 vCPUs (Intel Xeon 6975P-C).", "r²SCAN+rVV10 single point with band energies, 2 runs (8 atoms, 75 k-points): 9 s (bands at 3 k-points) and 14 s (bands at 49 k-points) on 4 vCPUs (Intel Xeon 6975P-C).", "Together these used 4.7 vCPU-minutes."]}}